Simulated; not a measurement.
{"formula": "Sc6AuAl3", "space_group": "P2_1/m", "property": "plasma frequency and Fermi velocity", "method": {"name": "r²SCAN", "program": "The DFT code and BoltzTraP2 26.3.1", "known_error": "In our tests on 28 metals, its plasma frequencies missed the measured ones by 13% in the median and were mostly too high, most of all in the magnets Fe and FeSn, at 1.7 and 2.6 times the measured."}, "notes": ["BoltzTraP2 interpolated the bands from 376 irreducible k-points. The sums over the Fermi surface are at 300 K, without spin–orbit coupling. The plasma frequency is Drude's, unscreened. All electrons are taken to have one mean free path λ, which isn't calculated. Correlations that make electrons heavier are left out.", "These are the figures of the magnetic order that is given, and can change much with that order."], "caution": "The crystal's structure or ground state is in some doubt; see the notes after the results.", "values": {"plasma_frequency_eV": 1.54, "rms_fermi_velocity_1e5_m_per_s": 1.78, "resistivity_times_mean_free_path_1e-16_ohm_m2": 40.3, "lowest_plasma_frequency_eV": 1.21, "highest_plasma_frequency_eV": 1.89, "resistivity_times_mean_free_path_along_best_axis_1e-16_ohm_m2": 26.5, "resistivity_times_mean_free_path_along_worst_axis_1e-16_ohm_m2": 64.1, "spin_polarisation_of_current_percent": -7}, "structure": {"cell": {"a": 8.33, "b": 4.831, "c": 10.767, "beta": 108.36}, "sites": [["Sc", "2e", 0.0352, 0.25, 0.4184], ["Sc", "2e", 0.2673, 0.25, 0.002], ["Sc", "2e", 0.3565, 0.25, 0.3264], ["Sc", "2e", 0.3954, 0.25, 0.6149], ["Sc", "2e", 0.6605, 0.25, 0.1993], ["Sc", "2e", 0.843, 0.25, 0.842], ["Au", "2e", 0.5328, 0.25, 0.8735], ["Al", "2e", 0.1116, 0.25, 0.7173], ["Al", "2e", 0.7321, 0.25, 0.5365], ["Al", "2e", 0.9737, 0.25, 0.1294]], "relaxed_in": "r²SCAN", "starting_structure": "a calculated one from the Alexandria database"}, "ground_state": {"method": "r²SCAN", "program": "dft", "energy_above_hull_meV_per_atom": 61, "magnetic_order": "ferromagnetic", "kind_of_order_is_decided_in_this_method": false}, "notes_on_the_results": {"notes": ["The plasma frequency is 1.89 eV along b, 1.45 at 13° from the normal to the bc plane and 1.21 at 13° from c, with a root mean square of 1.54.", "The resistivity times λ is 26.5 × 10⁻¹⁶ Ω m² along b, 47.3 at 6° from the normal to the bc plane and 64.1 at 6° from c, with a harmonic mean of 40.3.", "The mean plasma frequency is 1.05 eV for the majority spin and 1.13 eV for the minority spin, which add in squares. In these sums the two spins have 0.33 and 0.26 states per eV and atom, with root-mean-square velocities of 1.62 and 1.97 × 10⁵ m/s. With one relaxation time, the current's spin polarisation is 7%, in favour of the minority spin.", "The remaining notes are on the crystal's structure and ground state.", "The magnetic order is undecided, since the lowest states are too close to rank with confidence. DFT often gives a metal weak moments that the real one lacks, so this one's may not be real."]}, "run_times": {"this_property": ["r²SCAN single point with band energies, 5 runs (20 atoms, 200 k-points, spin-polarised): from 2.5 min (bands at 156 k-points) to 3.7 min (bands at 376 k-points) on 16 vCPUs (Intel Xeon), summing to 15 min.", "BoltzTraP2, band interpolation and Boltzmann transport, 3 runs (20 atoms, 24 bands): from 5 s (56 irreducible k-points) to 8 s (376 irreducible k-points) on 4 vCPUs (AMD EPYC), summing to 19 s.", "Together these used 4.0 vCPU-hours."]}}